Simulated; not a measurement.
{"defect": "interstitial H", "place": "4.9 Å into the amorphous Al₂O₃ from interface 2, SnO(001) over amorphous Al₂O₃", "stack": "amorphous Al₂O₃ on SnO(001)", "series": ["interstitial H in a stack of amorphous Al₂O₃ on SnO(001), by its depth at interface 1, SnO(001) under amorphous Al₂O₃"], "model": "The clean cell has 221 atoms and is 10.7 × 10.7 Å in the plane. It repeats 15 Å of SnO and 13 Å of amorphous Al₂O₃, with no vacuum. The periodic stack has 15 Å of SnO(001), at its own lattice, and 13 Å of amorphous Al₂O₃, with two abrupt interfaces and no hydrogen. The glass was melted and quenched between the crystal's faces, with springs to keep the crystal whole, on the learned potential NEP89, and then annealed on the learned potential PET-MAD, while a restraint kept the layers from polarising along the normal. This one was chosen from 8 that r²SCAN+rVV10 relaxed, by their energies, gaps, built-in fields and odd coordinations. r²SCAN+rVV10 aged it by keeping whichever of 350 local disturbances lowered it, and relaxed its atoms and its period. Every Sn keeps its four O neighbours, and the outer ones' lone pairs face the glass. Three of those bond to Al, at 2.65 to 2.96 Å, and no other bond crosses. The disorder of so small a cell leaves a built-in field of about 0.2 V/nm in the SnO, in r²SCAN+rVV10. It is one model of many possible local structures.", "method": "Plane-wave PAW DFT in our DFT code, with waves that fade out about a cutoff of 510 eV and end at 561, the one k-point (¼, ¼, ¼) and 0.01 eV of Gaussian smearing. The meta-GGA r²SCAN and the screened hybrid HSE06 each relaxed all the atoms, at a fixed lattice. In this stack r²SCAN has rVV10 and HSE06 has D3(BJ), and the others have no dispersion. The learned potential PET-MAD, which knows no charge, relaxed 70 starts near this site and proposed 25 forms. Rough neutral single points, and then the relaxed states' orbitals, suggested which charges could be stable with the Fermi level between about -1.6 and 2.1 eV on HSE06's scale below. No charge past ±4 was tried, nor past ±2 in a cell that differs from the clean one only by an O atom or an added H. r²SCAN relaxed the likeliest forms, and some that were built by rule, with the charge +1, 0 or −1. In each charge that it held, it also relaxed any new form among the lowest two that another learned potential found from those forms and 32 or more distortions. That search had two rounds, whose starts and forms are counted together, repeats included. The second had more and other distortions, and handed up to twice as many forms to r²SCAN. HSE06 relaxed the lowest of them and further starts, with the charge +1, 0 or −1. Each charge's lowest state was then solved again, in every functional, with a free spin and a search for lower electronic states. A charge counts only if it stays at the defect. Its periodic images are removed by this study's own solution of Komsa and Pasquarello's model, with a Gaussian charge and a fitted dipole between layers of calculated permittivity, lined up at the far atoms. As a check, HSE06 relaxed each state again in a cell of twice the area, without that search. A layer's band edges are calculated apart, in the same functional on a k-mesh, and lined up by the potential at its inner atoms. They are the bulk material's, and lack a thin layer's confinement, though a monolayer's are those of the lone sheet. A crystal's have r²SCAN's shift from spin–orbit coupling, which nothing else has, and a glass's lie in the tails of its bands. No energy has vibrations or temperature.", "known_errors": "Against 10 measured levels of dangling bonds at Si and SiC under SiO₂, HSE06 was 0.58 eV off on average (28% of the gap). That failed our check, as it did no better between like cases than predicting no change. On Si its +1/0 levels were on average 0.31 eV too low (28%), and its 0/−1 levels 0.13 eV too high (12%). On SiC those of a C adatom over a second-layer C, which may not be the measured centre, were 2.01 eV too high (62%). Against 46 measured levels of main-group defects in bulk crystals, placed in the middle of such stacks' channels, HSE06 gave a value for 43, and was 0.13 eV off on average (7% of the gap). That missed our marks, but beat predicting no change between like cases. Against 24 measured levels of transition metals placed likewise, HSE06 was 0.18 eV off on average (13% of the gap). That passed our check. Against 9 measured levels in insulators, which are less surely assigned, HSE06 gave a value for 7, and was 0.54 eV off on average (8% of the insulator's calculated gap), mostly too low. That missed our marks, but beat predicting no change between like cases. Against 36 measured valence offsets at insulators, HSE06 was 0.73 eV off on average (36% of their size), mostly too low. That missed our marks, but beat predicting no change between like cases. HSE06's isotropic hyperfine couplings were a median of 22% from 9 measured ones. That missed our marks, but beat predicting no change between like cases. A 4×4 k-mesh moved r²SCAN's formation energies of seven defects by up to 0.03 eV (about 1%) in a stack on Si that is 12 Å wide, and a Si vacancy's by 0.18 eV (about 5%) in one of 11 Å. The search for forms had one round unless the method says two, and it can miss a lower one, above all in a glass. After one round, a harder search put some charge over 0.1 eV lower in r²SCAN in 18 of 70 random defects, by 0.55 eV on average (19% of those formation energies) and up to 1.3. After two, a third round did so in 8 of 50 others, by 0.47 eV on average (23% of those formation energies) and up to 1.0. A state with fewer than two unpaired electrons had our DFT code's light search for lower electronic states, and its standard one lowered none of 180 such states. In 139 defects, VASP's r²SCAN levels on the same structures differed by 0.02 eV on average (0.8% of the first layer's HSE06 gap).", "notes": ["The defect may have further levels in its own layer's wider gap, since a charge whose orbital lies in the bands of SnO can't be kept on it here.", "In charge −1 it lies 5.9 Å into the amorphous Al₂O₃ from interface 2, SnO(001) over amorphous Al₂O₃.", "At a level outside the gap of SnO, one of the two charges would in time give its carrier to those bands. It stays at the defect here, since this thin cell's gap is wider or its own atoms hold it."], "conventions": "Edges, levels and orbitals count from each functional's own valence edge of SnO, where that layer comes nearest to the defect. A formation energy has the Fermi level there, and exchanges atoms with H₂ molecules. Atoms keep their numbers in the clean stack. The near atoms' places count from the defect's centre, with z across the layers. Each is at its periodic image nearest that, so a bond may cross the cell's edge. An IAO charge is an atom's charge in our DFT code's intrinsic atomic orbitals. A distortion includes any shift of whole layers against each other, which so small a cell can exaggerate.", "band_edges_eV": {"HSE06": {"SnO": {"valence": 0.0, "conduction": 0.24}, "amorphous Al₂O₃": {"valence": -3.36, "conduction": 2.07}}, "HISS": {"SnO": {"valence": 0.0, "conduction": 0.4}, "amorphous Al₂O₃": {"valence": -3.98, "conduction": 2.52}}, "TASK": {"SnO": {"valence": 0.0, "conduction": 0.43}, "amorphous Al₂O₃": {"valence": -3.01, "conduction": 3.11}}, "r²SCAN": {"SnO": {"valence": 0.0, "conduction": -0.01}, "amorphous Al₂O₃": {"valence": -2.69, "conduction": 1.61}}, "G₀W₀ from HSE06, in the bulk crystal, on HSE06's scale, with no like correction to the defect's levels": {"known_error": "G₀W₀'s edges aren't shown to be better than the hybrids'. It has no vertex terms or vibrations, its gap of Si is 1.41 eV, or 26% over the 1.12 measured at room temperature, and a start from r²SCAN made seven crystals' gaps 6 to 15% narrower.", "SnO": {"valence": -0.73, "conduction": 0.07}}}, "lowest held charges as the Fermi level rises through the gap of SnO": {"HSE06": ["+1"], "HISS": ["+1"], "TASK": ["−1"], "r²SCAN": ["+1"]}, "charge_transition_levels": [{"charges": "+1/0", "eV": {"HSE06": 1.71, "HISS": 1.84, "TASK": 1.37, "r²SCAN": 1.31}, "against SnO": {"over the conduction edge": ["HSE06", "HISS", "TASK", "r²SCAN"]}, "in_HSE06": {"both_charges_can_be_the_lowest": false, "mass_weighted_distortion_angstrom_root_u": 3.5, "note": "The two charges differ in their bonds, so the distortion and any relaxation energy include that rebonding, which may have a barrier.", "from the edges of SnO, eV": {"over_valence": 1.71, "under_conduction": -1.47}, "from the edges of amorphous Al₂O₃, eV": {"over_valence": 5.08, "under_conduction": 0.36}, "eV in a cell of twice the area": 1.73}}, {"charges": "+1/−1", "eV": {"HSE06": 0.34, "HISS": 0.46, "TASK": -0.13, "r²SCAN": 0.1}, "against SnO": {"over the conduction edge": ["HSE06", "HISS", "r²SCAN"], "under the valence edge": ["TASK"]}, "in_HSE06": {"both_charges_can_be_the_lowest": true, "mass_weighted_distortion_angstrom_root_u": 10.0, "note": "The two charges differ in their bonds, so the distortion and any relaxation energy include that rebonding, which may have a barrier.", "from the edges of SnO, eV": {"over_valence": 0.34, "under_conduction": -0.09}, "from the edges of amorphous Al₂O₃, eV": {"over_valence": 3.7, "under_conduction": 1.74}, "eV in a cell of twice the area": 0.32}}, {"charges": "0/−1", "eV": {"HSE06": -1.04, "HISS": -0.93, "TASK": -1.63, "r²SCAN": -1.1}, "against SnO": {"under the valence edge": ["HSE06", "HISS", "TASK", "r²SCAN"]}, "in_HSE06": {"both_charges_can_be_the_lowest": false, "mass_weighted_distortion_angstrom_root_u": 8.9, "note": "The two charges differ in their bonds, so the distortion and any relaxation energy include that rebonding, which may have a barrier.", "from the edges of SnO, eV": {"over_valence": -1.04, "under_conduction": 1.28}, "from the edges of amorphous Al₂O₃, eV": {"over_valence": 2.32, "under_conduction": 3.11}, "eV in a cell of twice the area": -1.08}}], "U = E(q+1) + E(q−1) − 2E(q), in eV, by q": {"0": {"HSE06": -2.75, "HISS": -2.76, "TASK": -3.0, "r²SCAN": -2.41}}, "charge_states": [{"charge": "+1", "formation_energy_eV": {"HSE06": 0.53, "HISS": 0.53, "r²SCAN": 0.84}, "in_HSE06": {"net_spin_moment_mu_B": 0, "atoms": [{"atom": "H222", "bonds_angstrom": {"O155": 0.978}, "iao_charge": 0.4}], "new_bonds_angstrom": {"O155–H222": 0.98}, "largest_move_of_a_host_atom_angstrom": {"within 5 Å": 0.26, "beyond": 0.09}, "included_correction_for_periodic_images_eV": 0.08, "near_atoms_angstrom": {"H222": [0.83, -1.68, -0.09], "O153": [1.16, -1.04, 1.79], "O198": [-0.56, 0.83, -2.22], "Al126": [-0.13, -0.91, -2.26], "O155": [1.09, -2.07, -0.94], "O185": [-2.6, 0.53, -0.45], "O180": [2.75, 0.12, -0.29], "O172": [-2.31, -1.09, 1.29], "O207": [-1.01, 1.12, 2.46], "O220": [-1.56, -1.84, -1.62], "Al146": [-2.56, 0.71, 1.36], "O214": [-0.55, 2.95, 0.58], "Al115": [0.12, -0.2, 3.07], "Al128": [2.72, -0.29, 1.42], "Al100": [-2.75, -1.36, -0.41], "O161": [1.74, -0.49, -2.69], "Al122": [-2.29, 1.33, -2.0]}}, "change of HSE06's formation energy in a cell of twice the area, eV": -0.01, "higher_forms_without_the_electronic_search": {"r²SCAN": [{"eV_higher": 0.23, "net_spin_moment_mu_B": 0, "new_bonds_angstrom": {"Al110–O151": 1.82, "O198–H222": 0.97}, "broken_bonds_angstrom": {"Al99–O151": 2.95, "Al110–O152": 3.12, "Al110–O198": 2.86}}, {"eV_higher": 0.27, "net_spin_moment_mu_B": 0, "new_bonds_angstrom": {"O198–H222": 0.97}, "broken_bonds_angstrom": {"Al110–O198": 2.35}}, {"eV_higher": 0.4, "net_spin_moment_mu_B": 0, "new_bonds_angstrom": {"O185–H222": 0.98}}, {"eV_higher": 0.79, "net_spin_moment_mu_B": 0, "new_bonds_angstrom": {"Al144–O208": 2.11, "O214–H222": 0.98}}]}}, {"charge": "0", "formation_energy_eV": {"HSE06": 2.25, "HISS": 2.37, "r²SCAN": 2.14}, "in_HSE06": {"net_spin_moment_mu_B": 1, "atoms": [{"atom": "H222", "bonds_angstrom": {}, "iao_charge": 0.07}], "largest_move_of_a_host_atom_angstrom": {"within 5 Å": 0.04, "beyond": 0.02}, "hirshfeld_spins": {"H222": 0.66}, "hyperfine_couplings_MHz": [{"atom": "H222", "isotope": "H-1", "isotropic": 1404.7, "principal_values": [1399.4, 1404.7, 1410.1]}, {"atom": "O198", "isotope": "O-17", "isotropic": -25.9, "principal_values": [-42.3, -17.8, -17.7]}, {"atom": "O153", "isotope": "O-17", "isotropic": -15.1, "principal_values": [-23.6, -10.9, -10.8]}, {"atom": "O155", "isotope": "O-17", "isotropic": -10.8, "principal_values": [-20.1, -6.2, -6.1]}], "localised_orbitals": [{"eV": 1.44, "spin": "down", "filling": 0.0, "share_on_the_near_atoms": 0.86, "largest_shares": {"H222": 0.59}}], "included_correction_for_periodic_images_eV": 0.0, "near_atoms_angstrom": {"H222": [0.0, 0.0, 0.0], "Al126": [-0.08, -1.02, -2.15], "O198": [-0.58, 0.76, -2.25], "O153": [1.2, -1.02, 1.95], "O155": [1.1, -2.14, -1.2], "O185": [-2.61, 0.52, -0.45], "O180": [2.74, 0.12, -0.29], "O172": [-2.36, -1.09, 1.3], "O207": [-1.02, 1.13, 2.48], "Al146": [-2.57, 0.71, 1.36], "O220": [-1.63, -1.92, -1.63], "Al128": [2.7, -0.29, 1.41], "O214": [-0.56, 2.96, 0.58], "Al100": [-2.77, -1.37, -0.4], "Al115": [0.11, -0.18, 3.13], "O161": [1.78, -0.43, -2.74], "Al122": [-2.28, 1.29, -2.01]}}, "change of HSE06's formation energy in a cell of twice the area, eV": 0.0}, {"charge": "−1", "formation_energy_eV": {"HSE06": 1.21, "HISS": 1.44, "r²SCAN": 1.04}, "in_HSE06": {"net_spin_moment_mu_B": 0, "atoms": [{"atom": "H222", "bonds_angstrom": {"Al110": 1.626, "Al103": 1.87}, "bond_angles_degrees": [119.8], "iao_charge": -0.26}, {"atom": "Al110", "bonds_angstrom": {"H222": 1.626, "O198": 1.812, "O192": 1.813, "O186": 1.816}, "bond_angles_degrees": [85.8, 92.0, 110.1, 114.5, 120.8, 131.9], "iao_charge": 1.25, "iao_charge_in_the_clean_stack": 1.35}, {"atom": "O152", "bonds_angstrom": {"Al145": 1.742, "Al120": 1.813, "Al122": 1.825}, "bond_angles_degrees": [99.4, 99.4, 150.7], "iao_charge": -0.93, "iao_charge_in_the_clean_stack": -0.87}, {"atom": "O213", "bonds_angstrom": {"Al108": 1.648, "Al104": 1.686}, "bond_angles_degrees": [153.9], "iao_charge": -0.96, "iao_charge_in_the_clean_stack": -0.92}], "new_bonds_angstrom": {"Al103–H222": 1.87, "Al110–H222": 1.63}, "broken_bonds_angstrom": {"Al110–O152": 3.05, "Al110–O213": 3.64}, "largest_move_of_a_host_atom_angstrom": {"within 5 Å": 1.01, "beyond": 0.39}, "localised_orbitals": [{"eV": -2.83, "spin": "both", "filling": 1.0, "share_on_the_near_atoms": 0.62, "largest_shares": {"H222": 0.26, "O151": 0.07, "O180": 0.07, "O218": 0.06}}], "included_correction_for_periodic_images_eV": 0.11, "near_atoms_angstrom": {"H222": [1.33, 1.44, -1.04], "O198": [-0.67, 0.59, -2.23], "Al126": [-0.2, -1.18, -2.15], "O153": [1.2, -1.06, 1.96], "O155": [1.01, -2.19, -1.19], "O185": [-2.68, 0.49, -0.48], "O180": [2.82, -0.03, -0.25], "O207": [-1.01, 1.1, 2.44], "O172": [-2.38, -1.12, 1.28], "Al146": [-2.6, 0.69, 1.32], "O214": [-0.53, 2.95, 0.52], "Al128": [2.72, -0.36, 1.45], "O220": [-1.73, -2.0, -1.63], "Al115": [0.1, -0.2, 3.11], "Al110": [0.66, 1.78, -2.49], "Al100": [-2.85, -1.39, -0.41], "O161": [1.77, -0.47, -2.73], "Al122": [-2.36, 1.29, -2.07], "Al103": [3.16, 1.68, -0.78], "O192": [0.52, 3.48, -1.87], "O186": [1.31, 1.64, -4.18], "O152": [-2.13, 2.3, -3.58], "Al108": [0.37, 5.11, -2.55], "Al120": [-3.12, 3.75, -3.11], "Al145": [-2.18, 2.47, -5.31], "O213": [-0.11, 4.95, -4.12], "Al104": [0.15, 4.62, -5.75]}}, "change of HSE06's formation energy in a cell of twice the area, eV": -0.04, "higher_forms_without_the_electronic_search": {"HSE06": [{"eV_higher": 0.07, "net_spin_moment_mu_B": 0, "new_bonds_angstrom": {"Al110–O151": 1.92, "Al110–H222": 1.74}, "broken_bonds_angstrom": {"Al99–O151": 2.89, "Al110–O152": 3.22, "Al110–O213": 3.78}}], "r²SCAN": [{"eV_higher": 0.1, "net_spin_moment_mu_B": 0, "new_bonds_angstrom": {"Al110–O151": 1.93, "Al110–H222": 1.74}, "broken_bonds_angstrom": {"Al99–O151": 2.85, "Al110–O152": 3.21, "Al110–O213": 3.77}}, {"eV_higher": 0.24, "net_spin_moment_mu_B": 0, "new_bonds_angstrom": {"Al146–H222": 1.56}, "broken_bonds_angstrom": {"Al146–O207": 3.59}}, {"eV_higher": 0.41, "net_spin_moment_mu_B": 0, "new_bonds_angstrom": {"Al110–H222": 1.68, "Al122–H222": 1.82, "Al138–O198": 1.85}, "broken_bonds_angstrom": {"Al110–O198": 3.01, "Al119–O160": 2.6}}, {"eV_higher": 0.58, "net_spin_moment_mu_B": 0, "new_bonds_angstrom": {"Al126–H222": 1.65}}, {"eV_higher": 0.61, "net_spin_moment_mu_B": 0, "new_bonds_angstrom": {"Al108–H222": 1.79, "Al113–H222": 1.7}}]}}], "agreement_of_the_functionals": {"formation_energies_of_one_sign": "3 of 3"}, "run_times": ["r²SCAN relaxation in our DFT code (221 atoms): 80 s on 16 vCPUs (AMD EPYC).", "search of the defect's forms with the learned potential PET-MAD, 2 runs (222 atoms): 244 to 282 s each on 16 vCPUs (Intel Xeon).", "r²SCAN single point with a search for lower states in our DFT code (221 atoms): 106 s on 16 vCPUs (AMD EPYC).", "r²SCAN rough single points on the proposed forms in our DFT code, 7 runs (222 atoms): 46 to 222 s each on 16 vCPUs (AMD EPYC 9755).", "r²SCAN relaxation in our DFT code, 30 runs (221 to 222 atoms): 12 to 21 s each on one H100.", "relaxations with a learned potential, and not DFT, 6 runs (222 atoms): 9 to 20 s each on one shared H100.", "r²SCAN single point with a search for lower states in our DFT code, 3 runs (222 atoms): 12 to 14 s each on one H100.", "HSE06 relaxation in our DFT code (221 atoms): 338 s on 16 vCPUs (AMD EPYC).", "HSE06 single point with a search for lower states in our DFT code (221 atoms): 36 s on one H200.", "HSE06 relaxation in our DFT code, 8 runs (222 to 443 atoms): 15 to 81 s each on one H100.", "HSE06 single point with a search for lower states in our DFT code, 3 runs (222 atoms): 35 to 39 s each on one H100.", "HISS single point with a search for lower states in our DFT code, 3 runs (222 atoms): 51 to 52 s each on one H100.", "HISS single point with a search for lower states in our DFT code (221 atoms): 60 s on one H200.", "TASK single point with a search for lower states in our DFT code, 3 runs (222 atoms): 11 to 14 s each on one H100.", "TASK single point with a search for lower states in our DFT code (221 atoms): 124 s on 16 vCPUs (AMD EPYC)."]}